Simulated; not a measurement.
{"formula": "Cs2TlInI4", "space_group": "P2/m", "property": "electric field gradients and quadrupole couplings", "method": {"name": "r²SCAN+rVV10", "program": "dft", "known_error": "In our tests on 74 crystals, 83 quadrupole couplings of various elements lay typically 10% from the measured ones, and within 25% four times in five, though small ones can be far off."}, "notes": ["The gradients are for atoms at rest. Vzz is the tensor's principal value of largest size. A coupling is the size of eQVzz/h, for the isotope's tabulated quadrupole moment Q (Stone, IAEA, INDC(NDS)-0833, 2021). A site's number counts its element's sites in the structure's order.", "Spin–orbit coupling is left out, which can move the gradients at and beside Tl, In and I. In our tests it moved some heavy elements' by next to nothing, and Bi's in Bi₂Se₃ by over half.", "We haven't compared a gradient at Tl with measurement, so the known error doesn't cover it.", "The remaining notes are on the crystal's structure and ground state.", "Without spin–orbit coupling, the gap in r²SCAN+rVV10 of a halide of Tl or Pb is typically about 10% too narrow.", "With spin–orbit coupling a gap in r²SCAN+rVV10 is usually too narrow, so it needn't be nearer the real one than the gap without."], "values": {"sites": {"Cs1": {"Vzz_1e21_V_per_m2": -3.06, "asymmetry": 0.04, "isotope": "133Cs", "quadrupole_coupling_size_MHz": 0.254, "highest_NQR_line_MHz": 0.054}, "Cs2": {"Vzz_1e21_V_per_m2": -3.11, "asymmetry": 0.05, "isotope": "133Cs", "quadrupole_coupling_size_MHz": 0.258, "highest_NQR_line_MHz": 0.055}, "Tl": {"Vzz_1e21_V_per_m2": 2.36, "asymmetry": 0.02}, "In": {"Vzz_1e21_V_per_m2": 0.87, "asymmetry": 0.03, "isotope": "115In", "quadrupole_coupling_size_MHz": 16.3, "highest_NQR_line_MHz": 2.71}, "I1": {"Vzz_1e21_V_per_m2": 0.89, "asymmetry": 0.7, "Vzz_axis": "towards a neighbouring In", "isotope": "127I", "quadrupole_coupling_size_MHz": 14.7, "highest_NQR_line_MHz": 4.1}, "I2": {"Vzz_1e21_V_per_m2": -0.92, "asymmetry": 0.34, "Vzz_axis": "at 80° to its shortest bond (to In)", "isotope": "127I", "quadrupole_coupling_size_MHz": 15.3, "highest_NQR_line_MHz": 4.5}}}, "structure": {"cell": {"a": 8.908, "b": 5.144, "c": 8.991, "beta": 109.3}, "sites": [["Cs", "1a", 0, 0, 0], ["Cs", "1e", 0.5, 0.5, 0], ["Tl", "1f", 0, 0.5, 0.5], ["In", "1g", 0.5, 0, 0.5], ["I", "2m", 0.2417, 0, 0.7225], ["I", "2n", 0.2602, 0.5, 0.2781]], "relaxed_in": "r²SCAN+rVV10", "starting_structure": "a calculated one from the Alexandria database"}, "ground_state": {"method": "r²SCAN+rVV10", "program": "dft", "energy_above_hull_meV_per_atom": 58, "magnetic_order": "none"}, "notes_on_the_results": {"notes": ["By Löwdin's projections, I1's p orbital along the axis of Vzz holds 1.77 electrons, and the two across it 1.77 each on average; I2's p orbital along the axis of Vzz holds 1.77 electrons, and the two across it 1.77 each on average. These counts move charge from anions to cations, so they compare only between sites with like neighbours, and to about 0.03 electron. In our tests an imbalance of under 0.2 electron followed the gradient poorly."]}, "run_times": {"this_property": ["r²SCAN+rVV10 single point with electric field gradients (8 atoms, 120 k-points): 30 s on 4 vCPUs (Intel Xeon).", "r²SCAN+rVV10 single point (8 atoms, 120 k-points): 43 s on 4 vCPUs (Intel Xeon).", "Together these used 4.9 vCPU-minutes."]}}